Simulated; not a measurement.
{"formula": "KMo3O9", "space_group": "C2/m", "property": "the gap in a hybrid made for molecules, with unscreened exchange at long range", "method": {"name": "a long-range corrected hybrid, starting from the crystal as relaxed in r²SCAN+U (U = 2.7 eV on Mo)", "program": "dft", "settings": {"hybrid": "CAM-B3LYP"}, "run_in": "CAM-B3LYP", "as_run": ["The DFT code calculated the crystal as relaxed in r²SCAN+U, with no atom moved and in its magnetic order, in CAM-B3LYP, which has 19% exact exchange at short range and 65% at long range, with parameters fitted to molecules."], "in_general": "CAM-B3LYP (Yanai et al., 2004) and LC-ωPBE (Vydrov and Scuseria, 2006) lack a crystal's screening. Spin–orbit coupling and zero-point motion are left out. Allowing for those, in our tests CAM-B3LYP's gaps were 1 to 3 eV too wide in semiconductors and main-group oxides, and LC-ωPBE's 4 to 5, reaching 5 and 7 with partly filled d shells. CAM-B3LYP was within about 1 eV in alkali halides and alkaline-earth fluorides. The DFT code gives the levels and the moments. Our own scripts find the band edges, taking levels between the k-mesh's points from a like hybrid of shorter range."}, "notes": ["The DFT code calculated the crystal as relaxed in r²SCAN+U, with no atom moved and in its magnetic order, in CAM-B3LYP, which has 19% exact exchange at short range and 65% at long range, with parameters fitted to molecules."], "structure": {"cell": {"a": 14.634, "b": 7.666, "c": 6.409, "beta": 92.4}, "sites": [["K", "4i", 0.1909, 0, 0.8391], ["Mo", "4i", 0.3768, 0, 0.3616], ["Mo", "8j", 0.0604, 0.2399, 0.2665], ["O", "4g", 0, 0.2442, 0], ["O", "4i", 0.0374, 0, 0.2942], ["O", "4i", 0.2763, 0, 0.4856], ["O", "4i", 0.3481, 0, 0.102], ["O", "4i", 0.4609, 0, 0.6943], ["O", "8j", 0.0826, 0.2634, 0.5861], ["O", "8j", 0.1702, 0.2348, 0.1993]], "relaxed_in": "r²SCAN+U (U = 2.7 eV on Mo)", "starting_structure": "a measured one from the Crystallography Open Database"}, "values": {"band_gap_by_CAM-B3LYP_in_eV": 3.5}, "notes_on_the_results": {"notes": ["Band gap (CAM-B3LYP): 3.50 eV, indirect, from the zone-boundary point k = (0.5, 0.5, 0) to the zone-boundary point k = (0.5, 0.5, −0.5). The least direct gap is 3.52 eV, at the zone-boundary point k = (0.5, 0.5, 0). r²SCAN+U's own gap is 0.84 eV, and its least direct gap is 0.86 eV. Here k is in the reciprocal axes of the conventional cell.", "Moments in CAM-B3LYP: Mo2 0.18 (0.18 before) μB, with a net moment of 0.00 μB per formula unit."]}, "run_times": {"this_calculation": ["CAM-B3LYP single point (26 atoms, 30 k-points, spin-polarised): 12 min on 16 vCPUs (AMD EPYC).", "The DFT code, double-range-separated hybrid single point with band energies (26 atoms, 30 k-points, bands at 5 k-points, spin-polarised): 12 min on 16 vCPUs (AMD EPYC).", "Together these used 6.6 vCPU-hours."]}}